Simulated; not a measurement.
{"step": "Zn(C2H5)* + H* → Zn* + C2H6*", "face": "Ir(111)", "about": "Part of a network of reactions for the thermal atomic layer deposition of Ir on itself. The slab was cut from the crystal at rev-vdW-DF2's lattice (a = 3.859 Å), and is 11.1 Å thick, with its lowest 67% of atoms held. In rev-vdW-DF2's tests of this slab with Cl, CO and an adatom, a finer k-mesh than the energies' moved an energy of adsorption by up to 0.02 eV (1.0%), a wider cell (where the site was the same) by 0.05 eV (2.3%), and more held layers by 0.06 eV (2.9%), where the percentages are of those energies' mean size.", "method": "Plane-wave PAW DFT in our DFT code. rev-vdW-DF2 made the structures and vibrations, from starts that learned potentials proposed, and r²SCAN+rVV10, optB88-vdW and RPBE are single points on those structures. optB88-vdW is close kin to rev-vdW-DF2, so their agreement shows little, and RPBE has no dispersion, so it binds large fragments too weakly. A star marks what is adsorbed. Each fragment is alone in its cell on a clean face, where a film that grows is crowded and rough. Energies are electronic, with no zero-point energy unless they say so. The slab is Ir96, with its lowest 64 atoms held, in a cell of 1.03 nm² by 30 Å, with a dipole correction. Its k-mesh is 2×2 shifted for structures and 3×3 shifted for energies, which are extrapolated from a Gaussian smearing of 0.2 eV. Each energy had a search for lower electronic states. rev-vdW-DF2's also tested for a magnet, and the other methods have spin only where it found one. Wavenumbers are with the slab held still, so by the reduced mass the stretch of a bond to one of its atoms is too low, by up to about half where that atom is much the lighter. Reactants and products are each at their lowest found, and apart, from runs that aren't among those timed here. Atoms count as bonded within 1.22 times the sum of their covalent radii plus 0.1 Å, and hollows of different stacking aren't told apart.", "search": "The learned potential PET-MAD began 18 scans and 40 guesses with the bonds half made, and refined the lowest, which it also tried at 24 other places. Another learned potential climbed from 32 copies of the lowest tops. DFT tried 2 of the lowest paths, and a lower one may exist. Moves between sites and conformers are taken to be faster than the step. One calculator jumped between all these structures, which is the likely cause of any warning on its trajectory's energy.", "known_errors": ["Against 15 barriers of small molecules on Ru, Rh, Ir and NiAl, derived from measurements (three are those of functionals that match molecular beams, one of them RPBE), the mean absolute error was 0.41 eV (46% of the mean size) in rev-vdW-DF2, 0.50 (55%) in r²SCAN+rVV10, 0.35 (39%) in optB88-vdW and 0.16 (18%) in RPBE. On average rev-vdW-DF2 put the 7 from the gas 0.56 eV (77%) too low, the 5 splittings on the surface 0.29 eV (31%) too low and the 3 recombinations 0.28 eV (22%) too high. In rev-vdW-DF2, 29 differences between them of over 0.2 eV (0.87 on average) were 58% off, and 86% had the right sign. So rev-vdW-DF2 missed our pass mark (0.2 eV and 25%, with differences under 50% off and 85% right in sign). RPBE met it. Trends between faces are barely tested. No measured case had a halogen, a precursor or a large ligand, or was on Mo or a silicide.", "In all 26 whole reactions that were checked against tabulated enthalpies (of metal halides, carbonyls and RuO₄), all four methods put the way from the gaseous precursor to the film too far uphill, by a mean 1.6 to 1.9 eV a molecule (47% to 57% of the mean size). Their spread doesn't show this error, and how it's shared among the steps is unknown.", "A random 162 steps were searched again on PET-MAD alone, about three times as hard and from another seed. In rev-vdW-DF2 its top was over 0.1 eV lower (about 14% of a typical barrier) in 24, and that much higher in 11. Only 10 of the lower ones were converged saddles that lead to the products, and those were at most 0.5 eV lower.", "As a test of the program alone, VASP made r²SCAN+rVV10 single points on the same structures for 1099 steps of smaller fragments without spin. Its barriers differed from our DFT code's by a mean 0.004 eV (0.6% of their mean size), and by at most 0.03."], "outcome": "The top is a saddle that was converged on DFT's forces, with a negative curvature along its mode. DFT relaxations from its two sides gave the structures before and after it. Those could stop at 0.05 eV/Å, so either may be a shelf and no true minimum.", "top_above_the_reactants_eV": {"rev-vdW-DF2": 1.02, "r²SCAN+rVV10": 1.03, "optB88-vdW": 1.08, "RPBE": 1.22, "range": "0.20 eV, 18% of their mean size (0.06 eV without RPBE)"}, "reaction_energy_eV": {"rev-vdW-DF2": -0.07, "r²SCAN+rVV10": 0.03, "optB88-vdW": -0.09, "RPBE": 0.07, "range": "0.16 eV, of values near zero (0.12 eV without RPBE)", "signs": "differ, but only by RPBE's"}, "rates": {"about": "By transition-state theory, at kT/h over the highest in free energy of the top and the two sides, with no tunnelling, diffusion or count of equivalent paths. Where two fragments meet, a constant is per site, and is to be multiplied by both coverages. The adsorbate's atoms vibrate harmonically on a rigid slab, with imaginary modes and those under 50 cm⁻¹ raised to that, which understates the entropy of what is loosely bound.", "°C": [200, 300, 400], "forward": {"rev-vdW-DF2_zero_point_change_to_the_top_eV": -0.06, "rev-vdW-DF2_prefactor_over_the_top_at_300_°C_per_s": "1.3e+12", "log10_rate_constant_per_s": {"rev-vdW-DF2": [1.8, 3.6, 4.9], "r²SCAN+rVV10": [1.8, 3.6, 4.9], "optB88-vdW": [1.2, 3.1, 4.5], "RPBE": [-0.3, 1.9, 3.4], "range": [2.1, 1.7, 1.5], "range_without_RPBE": [0.6, 0.5, 0.4]}}, "backward": {"rev-vdW-DF2_zero_point_change_to_the_top_eV": -0.15, "rev-vdW-DF2_prefactor_over_the_top_at_300_°C_per_s": "5.9e+11", "log10_rate_constant_per_s": {"rev-vdW-DF2": [1.7, 3.5, 4.8], "r²SCAN+rVV10": [2.7, 4.3, 5.5], "optB88-vdW": [0.9, 2.8, 4.1], "RPBE": [1.0, 2.9, 4.3], "range": [1.8, 1.5, 1.4], "range_without_RPBE": [1.8, 1.5, 1.4]}}}, "in_rev-vdW-DF2": {"apart": {"Zn(C2H5)*": "Zn to 3 Ir", "H*": "H to 1 Ir", "Zn*": "Zn to 3 Ir", "C2H6*": "no bond to the slab"}, "along_the_path": {"before": {"eV_against_the_top_on_the_structures_mesh": -1.0, "parting_Zn1–C2_Å": 1.97, "forming_C2–H9_Å": 3.29, "bonded": "Zn to 3 Ir; H to 1 Ir"}, "top": {"eV_against_the_top_on_the_structures_mesh": 0.0, "parting_Zn1–C2_Å": 2.17, "forming_C2–H9_Å": 1.58, "bonded": "Zn to 3 Ir; H to 1 Ir"}, "after": {"eV_against_the_top_on_the_structures_mesh": -1.06, "parting_Zn1–C2_Å": 2.84, "forming_C2–H9_Å": 1.1, "bonded": "Zn to 3 Ir"}}, "at_the_top": {"bonds_to_the_slab_Å": {"Zn1–Ir(s)": [2.53, 2.55, 2.65], "H9–Ir(s)": [1.83]}, "own_bonds_Å": {"Zn1–C2": 2.17, "C2–H3": 1.1, "C2–H4": 1.11, "C2–C5": 1.51, "C5–H6": 1.1, "C5–H7": 1.1, "C5–H8": 1.1, "Zn1–H9": 1.81}, "bader_charge_e": 0.51, "bader_charges_e": {"Zn1": 0.6, "C2": -0.25, "H3": 0.04, "H4": 0.02, "C5": 0.04, "H6": 0.0, "H7": 0.01, "H8": 0.01, "H9": 0.04}, "work_function_eV": {"clean": 5.75, "with_it": 4.78}, "d_band_centre_of_the_bonded_atoms_when_clean_eV": -2.13, "largest_move_of_a_slab_atom_Å": 0.08, "wavenumbers_cm-1": "1113i 48 56 73 85 134 170 190 262 358 640 684 866 947 1017 1082 1177 1279 1366 1406 1431 1432 2875 2923 2978 2990 3011", "structure_Å": "Zn1 0.00 0.00 2.04; C2 1.33 0.96 3.46; H3 2.37 0.62 3.52; H4 0.76 0.35 4.18; C5 1.13 2.45 3.67; H6 0.09 2.76 3.51; H7 1.42 2.75 4.69; H8 1.75 3.04 2.96; H9 1.55 0.93 1.89; Ir(s) 0.09 -1.55 0.03; Ir(s) -1.31 0.87 0.03; Ir(s) 1.51 0.88 0.05"}}, "run_times": ["a search for a fragment's poses with the learned potential PET-MAD (104 atoms): 493 s on 16 vCPUs (AMD EPYC).", "a search for a step's saddles with the learned potential PET-MAD (105 atoms): 2,402 s on 16 vCPUs (AMD EPYC).", "rev-vdW-DF2 search for a saddle and its ends in our DFT code, with the learned potential PET-MAD choosing the steps (105 atoms): 1,378 s on 16 vCPUs (AMD EPYC).", "rev-vdW-DF2 relaxation of a slab in our DFT code (96 atoms): 58 s on 16 vCPUs (AMD EPYC).", "rev-vdW-DF2 single point on a slab in our DFT code, with a search for lower electronic states, 3 runs (96 to 105 atoms): 37 to 548 s each on 16 vCPUs (AMD EPYC).", "r²SCAN+rVV10 single point on a slab in our DFT code, with a search for lower electronic states, 2 runs (96 to 105 atoms): 276 s each on 16 vCPUs (AMD EPYC).", "optB88-vdW single point on a slab in our DFT code, with a search for lower electronic states, 2 runs (96 to 105 atoms): 70 to 105 s each on 16 vCPUs (AMD EPYC).", "RPBE single point on a slab in our DFT code, with a search for lower electronic states, 2 runs (96 to 105 atoms): 52 to 256 s each on 16 vCPUs (AMD EPYC, Intel Xeon).", "searches for saddles and their ends with a learned potential, and not DFT (105 atoms): 9 s on one shared H100.", "rev-vdW-DF2 force constants of an adsorbate by finite differences in our DFT code, 2 runs (105 atoms): 585 to 1,190 s each on 16 vCPUs (AMD EPYC, Intel Xeon)."]}